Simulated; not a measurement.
{"formula": "Na6CdCl8", "space_group": "Fm-3m", "property": "point defect", "of": {"defect": "interstitial H"}, "method": {"name": "r²SCAN supercell at one k-point, searched from several starting structures in PBEsol, corrected for its size, and set against HSE06's band edges", "program": "VASP 6.6.1, with our DFT code for the band edges and the permittivity, and pydefect 0.10.1 for the correction"}, "notes": ["Charges from +1 to −1 were calculated, in a supercell of 60 atoms whose images lie 11.2 Å apart. There, at one mean-value k-point, away from Γ, VASP relaxed eleven defect structures with PBEsol, and then, with r²SCAN, the best at each charge that the defect held. A relaxation stops, often at its first step in the second functional, once it is predicted to gain under 4 meV more in the first or 8 meV in the second, and that gain is counted. One that runs out of steps may have up to 50 meV left. The size correction (after Kumagai and Oba) uses a static permittivity of 5.4.", "The remaining notes are on the crystal's structure and ground state.", "The gap of a halide in r²SCAN is typically 25 to 35% too narrow, by our tests."], "caution": "Some of these results are doubtful; see the notes after them.", "values": {"host_band_gap_eV": 5.6, "stable_charges": [1, 0, -1], "transition_levels": [{"charges": "+1/0", "above_valence_band_eV": 3.29, "below_conduction_band_eV": 2.31, "kind": "electron localised at the defect"}, {"charges": "0/-1", "above_valence_band_eV": null, "below_conduction_band_eV": null}], "formation_energy_with_fermi_level_at_valence_band_top_eV": {"+1": -0.87, "0": 2.42, "-1": 6.28}, "formation_energy_with_fermi_level_in_mid_gap_eV": 1.93, "growth_for_these_energies": {"favours_the_defect": "most", "chemical_potentials_from_elements_at_0_K_eV": {"H": -0.71}, "in_equilibrium_with": ["H₂ gas at 1000 K and 1 bar"]}, "unpaired_electrons": {"+1": 0, "0": 1, "-1": 0}, "capture_of_a_carrier": {"charge_before": 0, "captures": "hole", "zero_phonon_line_eV": 3.29, "relaxation_energy_eV": 2.41, "mean_phonon_energy_meV": 96, "huang_rhys_factor": null, "classical_barrier_to_nonradiative_capture_eV": 0.08, "emission_peak_if_radiative_eV": null, "emission_width_at_300_K_eV": null}}, "structure": {"cell": {"a": 11.217}, "sites": [["Na", "24d", 0, 0.25, 0.25], ["Cd", "4a", 0, 0, 0], ["Cl", "8c", 0.25, 0.25, 0.25], ["Cl", "24e", 0.2361, 0, 0]], "relaxed_in": "r²SCAN", "starting_structure": "a calculated one from the Materials Project"}, "ground_state": {"method": "r²SCAN", "program": "our DFT code", "energy_above_hull_meV_per_atom": 0, "magnetic_order": "none"}, "notes_on_the_results": {"notes": ["Aligned by the mean electrostatic potential, HSE06's valence-band top lies 0.55 eV below r²SCAN's, and its conduction-band bottom 0.19 eV above r²SCAN's, whose gap is 4.86 eV with the supercell's settings. Unless it is said below, a deep level stays put while those edges move, so its depth changes by that edge's shift.", "At the level (+1/0) the electron is localised on and around one H (one with 1 Cl neighbour). Its energy is taken from the orbital that it fills, in the distorted cell with that orbital empty, since r²SCAN would spread it out, and moves with the conduction-band bottom from r²SCAN to HSE06. The level (0/−1) isn't settled, since if the localised electron comes out too deep, it comes out too near the conduction band. The crossing (+1/−1) doesn't depend on that, and lies 3.58 eV above the valence-band top.", "At a charge of +1, it has 1 Cl at 1.30 Å. At a charge of −1, it has 1 Cd at 1.71 Å, and 3 Cl atoms have moved 0.7 to 0.8 Å away from it. At a charge of 0 the defect has the localised electron. 43% of its orbital is on one H, with 33% on one Cl nearby. The H's bond to Cl, of 1.30 Å, lengthens by 0.54 Å.", "At a charge of 0 the defect can capture a hole from the valence-band top, which frees 3.29 eV. The atoms then move, by 4.7 amu^½ Å in mass-weighted distance, and give 2.41 eV to phonons, so the emission peaks at 0.88 eV. Of that relaxation, 0.35 eV is the correction for the cell's size, mostly for the ions' polarisation beyond it. The motion and its forces are only those within the cell. By the forces that set off that motion, the phonons' mean energy is 96 meV, and so the Huang–Rhys factor is 25. That makes the band 1.13 eV wide at half its height in the cold, and 1.16 eV at 300 K. The two states' parabolas cross 0.08 eV up, which is the classical barrier to capture without light. Any error in HSE06's gap passes into these energies. Stiff modes rule the phonons' mean energy, and far softer ones the atoms' motion, so that Huang–Rhys factor can't be trusted. By these energies so much of what the capture frees goes to phonons that it would hardly give light, so its peak and width are only for information. The hole is taken from its band's edge, though by this method it first traps itself in this crystal, by 0.76 eV, which would lower the zero-phonon line by as much. In our tests in GaN, this method's emission peaks were 0.15 to 0.9 eV too low.", "By this method an electron also traps itself in the perfect crystal, by 0.87 eV, so no more than the rest of its depth binds it to the defect.", "These numbers aren't settled, and are only for information. Counted from the valence-band top, the runs put the level (0/−1) at 3.87 eV.", "H₂ is taken as no richer than at 1000 K and 1 bar, and all else is at 0 K. Steam and hydrogen's other gaseous compounds are counted only as solids at 0 K, so in a crystal that hydrogen reduces easily the true formation energy is higher. With the Fermi level less than 0.87 eV above the valence-band top its energy is below zero, so it would form until it had pushed the Fermi level back.", "The charge 0 is stable by only 0.29 eV, which is within this method's error, so it may not be stable at all. Only its likeliest places were calculated, so a lower one may have been missed. Only the nearest neighbours are listed, so longer bonds may be left out. HSE06 often makes so wide a gap too narrow, by a few tenths of an eV or, in the widest, by over 2 eV, so levels may lie further from one edge or both than is given, and one just inside the true gap may be missed. The edges' error also passes into the formation energies of charged states, and of those with a shallow or localised carrier."], "on_the_method": {"known_error": "This sort of defect wasn't checked systematically, but donors' levels deeper than 0.1 eV were 0.4 eV from measured ones on average, and anion vacancies' 0.6 eV; formation energies were 0.5 eV off for Schottky and Frenkel pairs, nearly all in halides, and a like calculation of neutral oxygen vacancies was 0.8 eV off."}}, "run_times": {"this_property": ["Our DFT code, r²SCAN single point (15 atoms, 3×3×3 k-mesh): 8 s on 4 vCPUs (AMD EPYC).", "Our DFT code, HSE06 single point (15 atoms, 16 k-points): 18 s on 16 vCPUs (AMD EPYC).", "Our DFT code, r²SCAN single point with band energies (15 atoms, 4×4×4 k-mesh, bands at 4 k-points): 8 s on 4 vCPUs (AMD EPYC).", "Our DFT code, r²SCAN DFPT Γ-point phonons, permittivity and Born charges with their ground state (15 atoms, 3×3×3 k-mesh, further k-points of its own for the field's response): 25 s on 16 vCPUs (AMD EPYC).", "pydefect, finite-size charge corrections, 19 runs: 2 to 3 s each on 4 vCPUs, summing to 46 s.", "Its runs, timed or not, include those on the perfect crystal, and any on an element, but not those behind its hull of competing phases."]}}